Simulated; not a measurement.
{"title": "GeH₄(g) + H* → GeH₃* + H₂(g), at a surface Sn atom next to Ge on H-covered Ge(001)-2×1", "sort": "exchange with a surface group", "process": "epitaxy on Ge from the vapour, or its doping, pretreatment or contamination", "equation": "GeH₄(g) + H* → GeH₃* + H₂(g)", "surface": "H-covered Ge(001)-2×1: rows of dimers, eight to a cell. Each dangling bond bears H. The site is the two atoms of one dimer (Sn and Ge), which each bear H. The step takes place at the first of those two atoms. In the equation, * marks a group on the surface.", "molecules": ["germane"], "series": [{"series": "exchange with a surface group, as the site's atoms change (reaction: GeH₄(g) + H* → GeH₃* + H₂(g); crystal: Ge; face: (001)-2×1; cover of the other sites: H)", "what_changes": "the site's atoms", "here": "at a surface Sn atom next to Ge"}, {"series": "exchange with a surface group, as the reaction changes (crystal: Ge; face: (001)-2×1; cover of the other sites: H; at a surface Sn atom next to Ge)", "what_changes": "the reaction", "here": "GeH₄(g) + H* → GeH₃* + H₂(g)"}], "method": {"slab": "The slab has 7 atomic layers, and was built at the bulk's r²SCAN+rVV10 lattice constants. Its lowest two layers are held, as is the underside's ending of H. The top's reconstruction and cover were chosen, and weren't tested against others. For this record DFT relaxed all but the 64 held atoms of the slab's 160 (SnGe₁₁₁H₄₈), in a periodic cell of 16.00 by 16.00 Å at 90° (2.56 nm²) that is 30 Å high.", "dft": "Plane-wave PAW DFT in our DFT code, with a cutoff of 510 eV (around which the plane waves fade out), the single k-point (0.25, 0.25), Gaussian smearing of 0.02 eV and a dipole correction. Each gas is one molecule in a box, at the same cutoff. Structures were converged on r²SCAN+rVV10's own forces, to 0.03 eV/Å unless a doubt says otherwise, by our optimiser, in which a learned potential only chooses the next point. Each energy is then a single point with a search for lower electronic states, magnetic ones included. The values in HSE06-D3(BJ), rev-vdW-DF2, RPBE and ωB97M-V are such single points on r²SCAN+rVV10's structures, and not those methods' own minima or saddles. RPBE has no dispersion term, so can put a state that dispersion binds, as it does a large adsorbed molecule, far too high.", "search": "Paths were searched with the potential PET-MAD (PET-MAD-S 1.6, learned from r²SCAN without spin), with D3(BJ) added. From 2 choices of reacting atoms it relaxed 112 poses with the bonds half made, tried to climb from 16 of them to saddles, and drove the bonds from 10 other starts, and found 3 paths, repeats included. The choices were of these sorts: the two bonds swap partners; the molecule's Ge atom gives one of its own H atoms to the leaving group, and takes the surface's. 3 of the lowest paths were then tried in DFT. The record gives one that runs downhill from the gas if there is one, and otherwise the lowest, preferring those without side reactions. Each saddle has a negative curvature in DFT, and was followed down on both sides. A lower path, or another reaction altogether, may exist. Any barrier between the gas and the path's start wasn't searched for in DFT.", "clusters": "A value “on a cluster” is the slab's in ωB97M-V, plus the named method's less ωB97M-V's on H14Ge4Sn, which is cut from each structure around the reacting atoms, with H on its 8 cut bonds. A gas is its own cluster. Those runs are our DFT code's, all-electron and scalar-relativistic, with the functionals in x2c-TZVPPall with added diffuse functions, and with no counterpoise correction. CCSD(T) is on restricted Hartree–Fock orbitals, with a frozen core and frozen natural orbitals, in x2c-TZVPPall, and MP2 adds the step to x2c-QZVPPall with diffuse functions, without extrapolating. Whatever the cluster leaves out, such as most of a molecule's binding by dispersion, stays the hybrid's. As a test of the cut, the change from r²SCAN+rVV10 to ωB97M-V in the barrier differs by 0.00 eV between cluster and slab, or 0% of that value.", "zero_point_terms": "They are harmonic, from the vibrations of 11 atoms at and around the reacting bonds, with all the others held. Each is for r²SCAN+rVV10's own states, and needn't suit a method whose value is between others.", "warnings": "The optimiser's points go through the program's interface for dynamics, which can warn of a trajectory's energy whenever the search jumps to an unrelated structure. A real change of electronic state at a given structure shows against its single point, and is then listed as a doubt."}, "known_errors": ["This sort of step hasn't been checked against measurements. Where 17 of our saddles' energies from the gas were set against experiments, mostly for small molecules on silicon and metals, r²SCAN+rVV10 was off by 0.38 eV on average (70% of their mean size), and too low in 16. On the same structures the error was 0.30 eV (55%) in rev-vdW-DF2, 0.28 eV (51%) in RPBE.", "In 94 random steps of this kind, a second search with two to four times the tries found a path more than 0.1 eV lower, or one with no barrier, in 6, where barriers averaged 1.0 eV. Six slower ones hadn't ended, and neither search can find a mechanism that wasn't among its routes.", "On our structures, mostly of non-metals, VASP's single points repeated 133 of r²SCAN+rVV10's barriers to 0.008 eV on average (1% of their mean size), and 159 reaction energies to 0.012 eV (1%). A finer k-mesh moved such values by under 0.01 eV on average (under 1%), and by 0.17 eV at most.", "Energies are electronic ones, extrapolated to no smearing, with no zero-point, thermal or entropy terms and no spin–orbit coupling. They hold for this slab and coverage, and the slab's size wasn't varied for this case."], "doubts": ["Some of these results are doubtful; see the notes after them."], "reacting_bonds": {"site_and_mechanism": "the molecule's Ge atom gives one of its own H atoms to the leaving group, and takes the surface's", "bonds_to_form": ["Ge161–Sn11", "Ge161–H159", "H163–H162"], "bonds_to_break": ["Ge161–H162", "Ge161–H163", "Sn11–H159"]}, "outcome": "One saddle was found on the path.", "values": [{"quantity": "barrier", "definition": "The energy of the saddle less that of the path's start.", "eV": {"r²SCAN+rVV10": 2.07, "CCSD(T) on a cluster": 2.22, "HSE06-D3(BJ)": 2.15, "rev-vdW-DF2": 1.93, "RPBE": 1.99, "ωB97M-V": 2.26}, "agreement": "The slab's 4 methods with dispersion span 0.33 eV, or 16% of r²SCAN+rVV10's value.", "zero_point_term_to_add_eV": {"r²SCAN+rVV10": -0.12}}, {"quantity": "saddle's energy from the gas", "definition": "The energy of the saddle less that of the reactants apart. It's negative where the saddle lies below the gas's level.", "eV": {"r²SCAN+rVV10": 1.87, "CCSD(T) on a cluster": 1.95, "HSE06-D3(BJ)": 1.83, "rev-vdW-DF2": 1.75, "RPBE": 2.17, "ωB97M-V": 1.98}, "agreement": "The slab's 4 methods with dispersion agree on the sign, and span 0.23 eV, or 12% of r²SCAN+rVV10's value. RPBE, without dispersion, has the same sign as r²SCAN+rVV10.", "zero_point_term_to_add_eV": {"r²SCAN+rVV10": -0.09}}, {"quantity": "reverse barrier", "definition": "The energy of the saddle less that of the path's end.", "eV": {"r²SCAN+rVV10": 1.37, "CCSD(T) on a cluster": 1.3, "HSE06-D3(BJ)": 1.38, "rev-vdW-DF2": 1.43, "RPBE": 1.45, "ωB97M-V": 1.29}, "agreement": "The slab's 4 methods with dispersion span 0.14 eV, or 10% of r²SCAN+rVV10's value.", "zero_point_term_to_add_eV": {"r²SCAN+rVV10": 0.01}}, {"quantity": "largest rise", "definition": "Each method's own largest rise from one state to a later one, between the reactants and the products, among the states that it calculated. In r²SCAN+rVV10 it's from the path's start to the saddle.", "eV": {"r²SCAN+rVV10": 2.07, "CCSD(T) on a cluster": 2.22, "HSE06-D3(BJ)": 2.15, "rev-vdW-DF2": 1.93, "RPBE": 2.17, "ωB97M-V": 2.26}, "agreement": "The slab's 4 methods with dispersion span 0.33 eV, or 16% of r²SCAN+rVV10's value.", "zero_point_term_to_add_eV": {"r²SCAN+rVV10": -0.12}}, {"quantity": "adsorption energy", "definition": "The energy of the path's start less that of the reactants apart. It's negative where the gas binds, before it reacts. Only places near the reacting sites were searched.", "eV": {"r²SCAN+rVV10": -0.21, "CCSD(T) on a cluster": -0.27, "HSE06-D3(BJ)": -0.32, "rev-vdW-DF2": -0.19, "RPBE": 0.18, "ωB97M-V": -0.28}, "agreement": "The slab's 4 methods with dispersion agree on the sign, and span 0.13 eV, or 62% of r²SCAN+rVV10's value. RPBE, without dispersion, has the opposite sign to r²SCAN+rVV10.", "zero_point_term_to_add_eV": {"r²SCAN+rVV10": 0.03}}, {"quantity": "reaction energy", "definition": "The energy of the products apart less that of the reactants apart. It's negative where the step releases energy. The surface after was relaxed from this path's end, and may not be in its lowest form.", "eV": {"r²SCAN+rVV10": 0.55, "CCSD(T) on a cluster": 0.73, "HSE06-D3(BJ)": 0.53, "rev-vdW-DF2": 0.35, "RPBE": 0.62, "ωB97M-V": 0.78}, "agreement": "The slab's 4 methods with dispersion agree on the sign, and span 0.43 eV, or 78% of r²SCAN+rVV10's value. RPBE, without dispersion, has the same sign as r²SCAN+rVV10.", "zero_point_term_to_add_eV": {"r²SCAN+rVV10": -0.15}}, {"quantity": "reaction energy to the lowest product found", "definition": "The same equation's energy, to the lowest product of a separate search over sites and conformers, which a learned potential proposed and DFT relaxed. No path to that product was calculated. This case's series take this value. In it Sn11 is bonded to Ge161, Ge27, Ge23 and Ge12; Ge161 is bonded to H163, H164, H165 and Sn11.", "eV": {"r²SCAN+rVV10": -0.53, "HSE06-D3(BJ)": -0.62, "rev-vdW-DF2": -0.58, "RPBE": -0.4, "ωB97M-V": -0.48}, "agreement": "The slab's 4 methods with dispersion agree on the sign, and span 0.14 eV, or 26% of r²SCAN+rVV10's value. RPBE, without dispersion, has the same sign as r²SCAN+rVV10."}, {"quantity": "reaction energy before anything leaves", "definition": "The energy of the path's end less that of the reactants apart.", "eV": {"r²SCAN+rVV10": 0.5, "CCSD(T) on a cluster": 0.65, "HSE06-D3(BJ)": 0.46, "rev-vdW-DF2": 0.31, "RPBE": 0.72, "ωB97M-V": 0.69}, "agreement": "The slab's 4 methods with dispersion agree on the sign, and span 0.38 eV, or 76% of r²SCAN+rVV10's value. RPBE, without dispersion, has the same sign as r²SCAN+rVV10.", "zero_point_term_to_add_eV": {"r²SCAN+rVV10": -0.1}}, {"quantity": "desorption energy of what leaves", "definition": "The energy of the products apart less that of the path's end. It includes the surface's relaxation afterwards, and no barrier to it was searched for.", "eV": {"r²SCAN+rVV10": 0.05, "CCSD(T) on a cluster": 0.08, "HSE06-D3(BJ)": 0.07, "rev-vdW-DF2": 0.04, "RPBE": -0.1, "ωB97M-V": 0.08}, "agreement": "The slab's 4 methods with dispersion agree on the sign, and span 0.04 eV. RPBE, without dispersion, has the opposite sign to r²SCAN+rVV10.", "zero_point_term_to_add_eV": {"r²SCAN+rVV10": -0.05}}], "rate_constants": {"about": "log₁₀ of rates in s⁻¹ over one saddle at one site, by harmonic transition-state theory. Each takes its method's energies, and r²SCAN+rVV10's quantum vibrations of the atoms that the zero-point terms cover, with those under 50 cm⁻¹ raised to that. The spread is that of the methods with dispersion. It isn't the whole error, since tunnelling, other paths, anharmonic motion and the other atoms' entropy are left out. None is given where a barrier is too low for the theory, or from a molecule that the method binds by under 3kT. They haven't been checked against measurements, and aren't rates of growth or etching.", "tables": [{"of": "From the gas over the saddle. It's for a free site and an ideal gas at 1 Torr, and holds while adsorbed molecules mostly desorb again. None is given where they would mostly fill the site.", "rates": [{"celsius": 300, "log10_per_second": {"r²SCAN+rVV10": -11.7, "CCSD(T) on a cluster": -12.4, "HSE06-D3(BJ)": -11.4, "rev-vdW-DF2": -10.6, "RPBE": -14.3, "ωB97M-V": -12.6}, "spread_in_decades": 2.0}, {"celsius": 400, "log10_per_second": {"r²SCAN+rVV10": -9.2, "CCSD(T) on a cluster": -9.8, "HSE06-D3(BJ)": -8.9, "rev-vdW-DF2": -8.3, "RPBE": -11.4, "ωB97M-V": -10.0}, "spread_in_decades": 1.7}, {"celsius": 500, "log10_per_second": {"r²SCAN+rVV10": -7.3, "CCSD(T) on a cluster": -7.9, "HSE06-D3(BJ)": -7.1, "rev-vdW-DF2": -6.5, "RPBE": -9.3, "ωB97M-V": -8.0}, "spread_in_decades": 1.5}]}, {"of": "From the path's start over the saddle. The molecule can desorb instead, so this doesn't rank gases by how readily they react.", "rates": [{"celsius": 300, "log10_per_second": {"r²SCAN+rVV10": -4.0, "CCSD(T) on a cluster": -5.3, "HSE06-D3(BJ)": -4.6, "rev-vdW-DF2": -2.7, "RPBE": null, "ωB97M-V": -5.6}, "spread_in_decades": 2.9}, {"celsius": 400, "log10_per_second": {"r²SCAN+rVV10": -1.4, "CCSD(T) on a cluster": -2.5, "HSE06-D3(BJ)": -1.9, "rev-vdW-DF2": null, "RPBE": null, "ωB97M-V": -2.7}}, {"celsius": 500, "log10_per_second": {"r²SCAN+rVV10": null, "CCSD(T) on a cluster": -0.4, "HSE06-D3(BJ)": 0.1, "rev-vdW-DF2": null, "RPBE": null, "ωB97M-V": -0.6}}]}]}, "states": {"about": "All of these are r²SCAN+rVV10's, unless a key names another method. An atom's number is its place in the cell, and a bonded neighbour is any atom within about 1.3 times the sum of the covalent radii, which at a saddle can be a mere contact. Energies count from the surface before the step, with any arriving gas far away. An imaginary wavenumber is from DFT's curvature along a direction that the optimiser's model gave, so its size is a lower limit. Stiff vibrations are the harmonic ones above 1300 cm⁻¹, of the atoms around the reacting bonds alone. Bader's charges are left out where their basins were doubtful, and on a slab with covalent bonds between like atoms, where their signs can mislead. Löwdin's are on another scale, and are too positive by the electrons that their orbitals miss, as their mean shows. A slab's gap and edges are those of the whole thin slab at its k-points, surface states and underside included, so they aren't the material's own. Those points omit Γ, so they can overstate even the slab's gap, and serve only to compare states. Where a molecule has no bound empty level, its LUMO is a state of its box. The dipole is the whole cell's, and is positive where its positive end is on top.", "in_order": [{"state": "the surface before the step", "is": "a minimum", "lengths_Å": {"Sn11–H159": 1.72}, "stiff_vibrations_per_cm": [1851, 2051], "bonded_neighbours_Å": {"Sn11": "H159 1.72, Ge23 2.61, Ge27 2.61, Ge12 2.67", "H159": "Sn11 1.72"}, "loewdin_charges_e": {"Sn11": 0.34, "H159": -0.07, "mean of all atoms": 0.03}, "gap_eV": {"r²SCAN+rVV10": 1.78, "HSE06-D3(BJ)": 2.17}, "band_edges_from_the_vacuum_eV": {"r²SCAN+rVV10": {"highest_filled": -5.12, "lowest_empty": -3.34}, "HSE06-D3(BJ)": {"highest_filled": -5.29, "lowest_empty": -3.12}}, "dipole_e_Å": 0.19}, {"state": "the arriving gas", "is": "a molecule of GeH₄", "lengths_Å": {"H163–H162": 2.48, "Ge161–H162": 1.52, "Ge161–H163": 1.52}, "stiff_vibrations_per_cm": [2165, 2175, 2176, 2176], "bonded_neighbours_Å": {"Ge161": "H162 1.52, H165 1.52, H164 1.52, H163 1.52", "H162": "Ge161 1.52", "H163": "Ge161 1.52"}, "loewdin_charges_e": {"Ge161": 0.39, "H162": -0.04, "H163": -0.04, "mean of all atoms": 0.04}, "homo_lumo_gap_eV": {"r²SCAN+rVV10": 8.5, "HSE06-D3(BJ)": 8.66}}, {"state": "the path's start", "is": "a minimum", "energy_eV": -0.21, "lengths_Å": {"Ge161–Sn11": 4.59, "Ge161–H159": 3.53, "H163–H162": 2.49, "Ge161–H162": 1.52, "Ge161–H163": 1.52, "Sn11–H159": 1.72}, "stiff_vibrations_per_cm": [1857, 2052, 2136, 2157, 2165, 2167], "bonded_neighbours_Å": {"Sn11": "H159 1.72, Ge27 2.61, Ge23 2.61, Ge12 2.67", "H159": "Sn11 1.72", "Ge161": "H163 1.52, H164 1.52, H162 1.52, H165 1.53", "H162": "Ge161 1.52", "H163": "Ge161 1.52"}, "loewdin_charges_e": {"Sn11": 0.34, "H159": -0.08, "Ge161": 0.35, "H162": -0.04, "H163": -0.04, "mean of all atoms": 0.03}, "gap_eV": {"r²SCAN+rVV10": 1.78, "HSE06-D3(BJ)": 2.17}, "dipole_e_Å": 0.21}, {"state": "the saddle", "is": "a saddle", "energy_eV": 1.87, "lengths_Å": {"Ge161–Sn11": 4.16, "Ge161–H159": 2.94, "H163–H162": 1.27, "Ge161–H162": 1.56, "Ge161–H163": 1.7, "Sn11–H159": 1.72}, "angles_deg": {"H162–Ge161–Sn11": 166, "H163–Ge161–Sn11": 132, "H159–Sn11–Ge161": 36, "H162–Ge161–H159": 167, "H163–Ge161–H159": 147, "Sn11–H159–Ge161": 124, "Ge161–H162–H163": 73, "Ge161–H163–H162": 61}, "imaginary_wavenumber_per_cm": 1145, "stiff_vibrations_per_cm": [1584, 1827, 2052, 2060, 2099, 2134], "bonded_neighbours_Å": {"Sn11": "H159 1.72, Ge27 2.61, Ge23 2.61, Ge12 2.67", "H159": "Sn11 1.72", "Ge161": "H164 1.53, H165 1.53, H162 1.56, H163 1.70", "H162": "Ge161 1.56", "H163": "Ge161 1.70"}, "loewdin_charges_e": {"Sn11": 0.34, "H159": -0.09, "Ge161": 0.05, "H162": 0.09, "H163": 0.07, "mean of all atoms": 0.03}, "gap_eV": {"r²SCAN+rVV10": 1.78, "HSE06-D3(BJ)": 2.17}, "dipole_e_Å": 0.22}, {"state": "the path's end", "is": "a minimum", "energy_eV": 0.5, "lengths_Å": {"Ge161–Sn11": 2.85, "Ge161–H159": 1.58, "H163–H162": 0.74, "Ge161–H162": 3.25, "Ge161–H163": 3.4, "Sn11–H159": 2.48}, "stiff_vibrations_per_cm": [1849, 1893, 1902, 2049, 4385], "bonded_neighbours_Å": {"Sn11": "Ge27 2.62, Ge23 2.63, Ge12 2.68, Ge161 2.85", "H159": "Ge161 1.58", "Ge161": "H165 1.58, H159 1.58, H164 1.59, Sn11 2.85", "H162": "H163 0.74", "H163": "H162 0.74"}, "loewdin_charges_e": {"Sn11": 0.46, "H159": -0.05, "Ge161": 0.05, "H162": 0.03, "H163": 0.02, "mean of all atoms": 0.03}, "gap_eV": {"r²SCAN+rVV10": 1.78, "HSE06-D3(BJ)": 2.17}, "dipole_e_Å": 0.15}, {"state": "the surface after the step", "is": "a minimum", "lengths_Å": {"Ge161–Sn11": 2.85, "Ge161–H159": 1.59, "Sn11–H159": 2.43}, "stiff_vibrations_per_cm": [1863, 1877, 1889, 2048], "bonded_neighbours_Å": {"Sn11": "Ge27 2.62, Ge23 2.62, Ge12 2.68, Ge161 2.85", "H159": "Ge161 1.59", "Ge161": "H165 1.58, H159 1.59, H164 1.59, Sn11 2.85"}, "loewdin_charges_e": {"Sn11": 0.46, "H159": -0.05, "Ge161": 0.05, "mean of all atoms": 0.03}, "gap_eV": {"r²SCAN+rVV10": 1.78, "HSE06-D3(BJ)": 2.17}, "band_edges_from_the_vacuum_eV": {"r²SCAN+rVV10": {"highest_filled": -5.14, "lowest_empty": -3.36}, "HSE06-D3(BJ)": {"highest_filled": -5.32, "lowest_empty": -3.15}}, "dipole_e_Å": 0.15}, {"state": "the leaving gas", "is": "a molecule of H₂", "lengths_Å": {"H163–H162": 0.74}, "stiff_vibrations_per_cm": [4428], "bonded_neighbours_Å": {"H162": "H163 0.74", "H163": "H162 0.74"}, "loewdin_charges_e": {"H162": 0.04, "H163": 0.04, "mean of all atoms": 0.04}, "homo_lumo_gap_eV": {"r²SCAN+rVV10": 10.91, "HSE06-D3(BJ)": 11.49}}]}, "structures": {"about": "Positions in Å of the reacting groups and the atoms that hold them, with the vacuum along +z. The slab is periodic in its plane, so two bonded atoms may be printed a cell apart. The minima and saddles are r²SCAN+rVV10's.", "the path's start": "Sn11 8.74 8.01 15.54; Ge12 11.40 8.00 15.39; Ge23 8.09 5.93 14.09; Ge27 8.09 10.07 14.07; H159 8.13 8.05 17.15; Ge161 5.98 5.43 18.15; H162 4.74 6.04 18.78; H163 5.96 3.92 18.34; H164 7.23 6.01 18.80; H165 5.99 5.74 16.65", "the saddle": "Sn11 8.75 8.01 15.53; Ge12 11.41 8.00 15.38; Ge23 8.09 5.93 14.09; Ge27 8.09 10.07 14.07; H159 8.15 8.04 17.15; Ge161 6.07 6.23 18.17; H162 4.85 5.57 18.87; H163 5.51 4.63 18.32; H164 7.35 5.64 18.77; H165 5.98 5.92 16.67", "the path's end": "Sn11 8.74 8.02 15.55; Ge12 11.41 8.00 15.39; Ge23 8.08 5.93 14.09; Ge27 8.09 10.08 14.06; H159 8.82 9.29 17.68; Ge161 7.80 8.21 18.23; H162 5.70 5.87 17.38; H163 6.22 5.43 17.08; H164 8.55 6.95 17.62; H165 6.76 8.35 17.05"}, "notes_on_the_results": {"doubts": ["This path leaves a fragment's three H atoms on its site's side, like an umbrella blown inside out. So the path's reaction energy, and any reverse barrier, are those of a form that lies well above the plain product."]}, "run_times": ["relaxations with the learned potential PET-MAD and D3(BJ) (160 atoms): 27 s on 8 vCPUs (AMD EPYC).", "search for the step's paths with the learned potential PET-MAD and D3(BJ) (165 atoms): 3,862 s on 16 vCPUs (AMD EPYC).", "r²SCAN+rVV10 relaxation in our DFT code, with the learned potential PET-MAD choosing the steps, 6 runs (160 to 165 atoms): 110 to 880 s each on 16 vCPUs (AMD EPYC, Intel Xeon).", "r²SCAN+rVV10 single point in our DFT code, with a search for lower electronic states, 9 runs (160 to 165 atoms): 296 to 1,605 s each on 16 vCPUs (AMD EPYC, Intel Xeon).", "r²SCAN+rVV10 relaxation of a molecule in our DFT code, with the learned potential PET-MAD choosing the steps, 2 runs (2 to 5 atoms): 18 to 42 s each on 8 vCPUs (AMD EPYC, Intel Xeon).", "r²SCAN+rVV10 single point of a molecule in our DFT code, with a search for lower electronic states, 2 runs (2 to 5 atoms): 15 to 19 s each on 8 vCPUs (AMD EPYC).", "r²SCAN+rVV10 search for saddles and their ends in our DFT code, with the learned potential PET-MAD choosing the steps (165 atoms): 4,817 s on 16 vCPUs (Intel Xeon).", "rev-vdW-DF2 single point of a molecule in our DFT code, with a search for lower electronic states, 2 runs (2 to 5 atoms): 11 to 12 s each on 8 vCPUs (AMD EPYC, AMD EPYC 9755).", "RPBE single point of a molecule in our DFT code, with a search for lower electronic states, 2 runs (2 to 5 atoms): 6 to 12 s each on 8 vCPUs (AMD EPYC, Intel Xeon).", "HSE06-D3(BJ) single point of a molecule in our DFT code, with a search for lower electronic states, 2 runs (2 to 5 atoms): 16 to 22 s each on 8 vCPUs (AMD EPYC, Intel Xeon).", "ωB97M-V single point of a molecule in our DFT code, with a search for lower electronic states, 2 runs (2 to 5 atoms): 36 to 73 s each on 8 vCPUs (AMD EPYC, Intel Xeon).", "rev-vdW-DF2 single point in our DFT code, with a search for lower electronic states, 2 runs (160 to 163 atoms): 275 to 808 s each on 16 vCPUs (Intel Xeon).", "RPBE single point in our DFT code, with a search for lower electronic states, 2 runs (160 to 163 atoms): 181 to 200 s each on 16 vCPUs (AMD EPYC).", "HSE06-D3(BJ) single point in our DFT code, with a search for lower electronic states, 2 runs (160 to 163 atoms): 40 to 50 s each on one H100.", "ωB97M-V single point in our DFT code, with a search for lower electronic states, 2 runs (160 to 163 atoms): 140 s each on one H100.", "rev-vdW-DF2 single points on 4 structures in our DFT code, with a search for lower electronic states (165 atoms): 3,042 s on 16 vCPUs (Intel Xeon).", "RPBE single points on 4 structures in our DFT code, with a search for lower electronic states (165 atoms): 786 s on 16 vCPUs (AMD EPYC).", "HSE06-D3(BJ) single points on 4 structures in our DFT code, with a search for lower electronic states (165 atoms): 176 s on one H100.", "ωB97M-V single points on 4 structures in our DFT code, with a search for lower electronic states (165 atoms): 591 s on one H100.", "r²SCAN+rVV10 force constants by finite differences in our DFT code, 5 runs (160 to 165 atoms): 1,621 to 4,609 s each on 16 vCPUs (AMD EPYC, Intel Xeon).", "r²SCAN+rVV10 force constants by finite differences in our DFT code, 2 runs (2 to 5 atoms): 53 to 60 s each on 8 vCPUs (AMD EPYC, Intel Xeon).", "search for the lowest product with the learned potential PET-MAD and D3(BJ) (165 atoms): 337 s on 16 vCPUs (AMD EPYC).", "single points of a molecule or a capped cluster in HSE06-D3(BJ), ωB97M-V, r²SCAN+rVV10, in a triple-zeta basis, in our DFT code, 7 runs (2 to 19 atoms): 4 to 34 s each on 8 vCPUs (AMD EPYC, Intel Xeon).", "CCSD(T) of a molecule or a capped cluster in a triple-zeta basis, with MP2 in a quadruple-zeta one, in our DFT code, 5 runs (14 to 19 atoms): 56 to 160 s each on 16 vCPUs (AMD EPYC, AMD EPYC 9755, Intel Xeon, Intel Xeon 6975P-C).", "CCSD(T) of a molecule or a capped cluster in a triple-zeta basis, with MP2 in a quadruple-zeta one, in our DFT code, 2 runs (2 to 5 atoms): 3 to 5 s each on 8 vCPUs (AMD EPYC)."]}